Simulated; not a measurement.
{"formula": "V2CoRh6", "space_group": "Fmmm", "property": "Bader charges", "method": {"name": "r²SCAN, with Bader's analysis of the density", "program": "our DFT code", "known_error": "In our tests on over 100 crystals, our DFT code's and VASP's mean charges of an element differed by 0.01 e in the median, and by about 0.3 e at most, in perchlorates, where our DFT code's match a calculation with all the electrons."}, "notes": ["A Bader charge is not an oxidation state: in a salt it's usually smaller, and in an alloy it also counts how the atoms share the space.", "Our own script averages the atoms' charges, and gives any maximum of the density on a bond between two like atoms of a non-metal or metalloid to those atoms.", "Electrons between the atoms, as in an electride, count as an atom's unless the density has a maximum there.", "The remaining notes are on the crystal's structure and ground state.", "r²SCAN puts the magnetic metals Cr, Fe and Co too low in energy beside many of their compounds, so one that has been made can seem unstable, most of all where that element is among its competing phases.", "r²SCAN can give a metal moments that are too large, or that the real one lacks, and can choose the wrong order."], "values": {"mean_charges_e": {"V": 1.26, "Co": 0.08, "Rh": -0.43}, "mean_basin_volumes_Å3": {"V": 8.8, "Co": 10.6, "Rh": 15.2}}, "structure": {"cell": {"a": 3.815, "b": 10.883, "c": 11.502}, "sites": [["V", "8i", 0, 0, 0.3464], ["Co", "4a", 0, 0, 0], ["Rh", "8h", 0, 0.3384, 0], ["Rh", "16m", 0, 0.1548, 0.1687]], "relaxed_in": "r²SCAN", "starting_structure": "a calculated one from the Alexandria database"}, "ground_state": {"method": "r²SCAN", "program": "our DFT code", "energy_above_hull_meV_per_atom": 89, "magnetic_order": "ferrimagnetic"}, "run_times": {"this_property": ["Our DFT code, r²SCAN single point with Bader charges (9 atoms, 1,296 k-points, spin-polarised): 1.8 min on 16 vCPUs (AMD EPYC)."]}}